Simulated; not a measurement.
{"film": "amorphous Ga–Zn oxide (Ga:Zn = 2:1)", "defect": "one added Cl", "method": "Plane-wave PAW DFT in our DFT code, at the one k-point (¼, ¼, ¼) and at the film's own fixed lattice. r²SCAN found the structures, with the middle of a smooth cutoff at 330 eV in the searches and then at 540 eV. HSE06, DD-PBE0 and HISS are single points at those structures, at 510 eV. DD-PBE0 has 1/ε∞ = 0.313 of exact exchange, by the film's calculated ε∞, and HISS is a double range-separated hybrid. An even number of electrons was relaxed without spin, and then tested for a lower magnetic state in r²SCAN, but not in the hybrids. \"HSE06, relaxed\" is no single point, but has each structure converged again in HSE06. At each charge DFT relaxed starting structures about the site. Where a first round of those gave a form of the wanted sort, with an even number of electrons, a learned potential proposed more. The lowest form of that sort was taken, which needn't be the lowest in the cell. Where hops were searched, it then settled, step by step, into any lower minimum that it reaches with its charge kept, either over less than 0.2 eV or, if that minimum is no hop away, by a way no higher than its lowest hop. The film wasn't annealed about it. Only the ion Cl⁻ was searched, between the film's atoms or in the place of an O that it pushes out. The first starts lay within about 3.5 Å of the chosen O, and were followed wherever they relaxed to. A formation energy has the Fermi level at the same method's conduction edge, counts Cl from ½Cl₂ at rest, and has Kumagai and Oba's correction for a charge's images. A site that has no such form, as one that traps nothing, has no value. Two sites that lead to one form count once. Each quantity is over the sites that have it in all the methods shown, if there are at least four, and a method that lacks over a fifth of its sites isn't shown. Any groups are by the metals about the defect's anion, or for a level or a filling about the O that was taken out.", "film's_making": "The film is modelled by 8 cubic, periodic and stoichiometric cells of 168 atoms, with no surface and no hydrogen of their own. A learned potential cooled each from a melt, at 10 K/ps from 1,900 to 700 K, at no pressure. r²SCAN relaxed the cells to zero pressure, though a cube keeps a shear stress of about 1 GPa, and aged them: it put a vacancy (neutral, and +2) or a proton at each O, or a hydride beside each metal atom, relaxed, undid that and relaxed again, and kept any form that was over 0.04 eV lower with no O–O or metal–metal bond. A wider search can still find lower ones. A sputtered or ALD film isn't made so, and its structure may differ.", "known_errors": {"levels": "At 30 sites of ten such defects in three compositions, r²SCAN's search was repeated with up to twice the starts and other random shakes. Of their 55 forms, 51 kept their energy within 0.05 eV. The other four differed by 0.3 to 0.5 eV (20 to 35% of r²SCAN's mean gap), two each way, so a search can miss a lower form. In cells four times as large, relaxed again in r²SCAN at the lower cutoff and with no new search, 55 formation energies moved by 0.13 eV, and 39 levels by 0.12 (root mean squares; both about 9% of that gap). Those of charged added O, of two holes and of two trapped electrons moved by up to 0.5. At the same structures, 16 r²SCAN levels differed in VASP by 0.04 eV, and 47 formation energies by 0.08 (root mean squares; 3 and 6% of that gap)."}, "lab_check": {"levels": "No energy or level of this defect in an amorphous film was compared with a measurement, so those and their trends with composition are unchecked. In crystals, the enthalpies of making ZnCl₂, GaCl₃ and InCl₃ from their metals' oxides and Cl₂, with O₂ given off, were compared with measured ones, at 298 K and with r²SCAN's harmonic modes. HSE06's were 0.06 eV off for each Cl (a root mean square; 25% of these small enthalpies), within our bar of 0.2 eV, r²SCAN's 28%, DD-PBE0's 24% and HISS's 9%. HSE06's changes between metals were off by 12% of the measured changes, within our bar of 50%. None has dispersion, which would lower these open crystals, so errors may cancel there. HSE06's gap of amorphous InGaZnO₄ is 21% under measured ones, and DD-PBE0's and HISS's are 8 to 9% over."}, "density_g/cm³": 5.08, "sites": "8 in 8 cells, each an O that was chosen at random, apart from its cell's others", "of_which_are_in_a_lower_form_of_their_cell,_to_which_the_defect_led,_and_needn't_be_typical": 1, "of_which_had_their_hops_searched,_and_so_could_settle_lower": 8, "mean_gap_eV": {"r²SCAN": 1.85, "HSE06": 3.07, "DD-PBE0": 4.42, "HISS": 4.02, "HSE06, relaxed": 3.1}, "the formation energy at charge −1, in eV": {"sites": 8, "mean": {"r²SCAN": -1.38, "HSE06": -1.31, "DD-PBE0": -1.95, "HISS": -1.84, "HSE06, relaxed": -1.33}, "standard_deviation": {"r²SCAN": 0.48, "HSE06": 0.51, "DD-PBE0": 0.5, "HISS": 0.52, "HSE06, relaxed": 0.5}, "least": {"r²SCAN": -2.01, "HSE06": -1.93, "DD-PBE0": -2.54, "HISS": -2.4, "HSE06, relaxed": -1.95}, "most": {"r²SCAN": -0.48, "HSE06": -0.33, "DD-PBE0": -0.93, "HISS": -0.76, "HSE06, relaxed": -0.36}}}